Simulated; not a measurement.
{"formula": "K3VO3S", "space_group": "P2_1/m", "property": "point defect", "of": {"defect": "O vacancy", "site": ["O", "4f", 0.0485, 0.5161, 0.2425]}, "method": {"name": "r²SCAN supercell at one k-point, searched from several starting structures in PBEsol, relaxed in VASP, given its energies by single points in our DFT code, corrected for its size, and set against HSE06's band edges", "program": "VASP 6.6.1 for the supercells' structures, with our DFT code for their energies, our DFT code for the band edges and the permittivity, our DFT code for the search for higher spins, and pydefect 0.10.1 for the correction", "known_error": "Seven anion vacancies' levels were 0.6 eV from measured ones on average; formation energies were 0.5 eV off for Schottky and Frenkel pairs, nearly all in halides, and a like calculation of neutral oxygen vacancies was 0.8 eV off. All those tests but the oxygen vacancies' had VASP's energies for the supercells, and not our DFT code's. For those energies the cells weren't relaxed again in our DFT code, which would usually change the energies only slightly. A capture's relaxation and emission peak are more sensitive to that."}, "notes": ["Charges from +2 to −2 were calculated, in a supercell of 64 atoms whose images lie 11.3 Å apart. There, at one mean-value k-point, away from Γ, VASP relaxed nine defect structures with PBEsol, and then, with r²SCAN, the best at each charge that the defect held. A relaxation stops, often at its first step in the second functional, once it is predicted to gain under 4 meV more in the first or 8 meV in the second, and that gain is counted. One that runs out of steps may have up to 50 meV left. The size correction (after Kumagai and Oba) uses a static permittivity of 5.9 to 7.6 by axis. Of two sites it is on the one that is lowest at a charge of +2, by 0.06 eV in PBEsol. Its other charges were started only there, and on another site its levels may differ.", "In such a compound of V, HSE06's gap may be too wide as well as too narrow, and the levels' depths err with it. The edges' error also passes into the formation energies of charged states, and of those with a shallow or localised carrier.", "The remaining notes are on the crystal's structure and ground state.", "In a chromate or an alkali metal's vanadate, the gap in r²SCAN can be too wide, as four were by 15 to 23% in our tests."], "structure": {"cell": {"a": 6.595, "b": 5.872, "c": 8.77, "beta": 103.12}, "sites": [["K", "2e", 0.1865, 0.25, 0.0313], ["K", "2e", 0.2551, 0.25, 0.4996], ["K", "2e", 0.7194, 0.25, 0.223], ["V", "2e", 0.8019, 0.25, 0.709], ["O", "2e", 0.6891, 0.25, 0.5157], ["O", "4f", 0.0485, 0.5161, 0.2425], ["S", "2e", 0.5556, 0.25, 0.8475]], "relaxed_in": "r²SCAN", "starting_structure": "a calculated one from the Materials Project"}, "values": {"host_band_gap_eV": 4.34, "stable_charges": [1, 0], "transition_levels": [{"charges": "+1/0", "above_valence_band_eV": 2.36, "below_conduction_band_eV": 1.97}], "formation_energy_with_fermi_level_at_valence_band_top_eV": {"+2": -0.86, "+1": -1.25, "0": 1.11}, "formation_energy_with_fermi_level_in_mid_gap_eV": 0.92, "growth_for_these_energies": {"favours_the_defect": "most", "chemical_potentials_from_elements_at_0_K_eV": {"O": -4.17}, "in_equilibrium_with": ["solid K₃VO₄ (structure by analogy)", "solid K₂S from the Materials Project", "solid KV₁₀O₁₅ (structure by analogy)"]}, "opposite_growth": {"chemical_potentials_from_elements_at_0_K_eV": {"O": -2.44}, "in_equilibrium_with": ["solid K₃VO₂S₂ from the Materials Project", "solid K₂SO₄ from the Materials Project", "solid K₅V₃O₁₀ from the Materials Project"], "adds_to_formation_energy_eV": 1.73}, "unpaired_electrons": {"+1": 1, "0": 0}, "capture_of_a_carrier": {"charge_before": 0, "captures": "hole", "zero_phonon_line_eV": 2.36, "relaxation_energy_eV": 0.62, "mean_phonon_energy_meV": 40, "huang_rhys_factor": null, "classical_barrier_to_nonradiative_capture_eV": null, "emission_peak_if_radiative_eV": 1.74, "emission_width_at_300_K_eV": 0.46}}, "ground_state": {"method": "r²SCAN", "program": "our DFT code", "energy_above_hull_meV_per_atom": 0, "magnetic_order": "none"}, "notes_on_the_results": {"notes": ["Aligned by the mean electrostatic potential, HSE06's valence-band top lies 0.43 eV below r²SCAN's, and its conduction-band bottom 0.52 eV above r²SCAN's, whose gap is 3.39 eV with the supercell's settings. Unless it is said below, a deep level stays put while those edges move, so its depth changes by that edge's shift.", "The formation energies and levels are from single points in our DFT code with r²SCAN, at the same k-point, on the structures that VASP relaxed: the perfect cell's and the defect's at charges of +2, +1 and 0. The elements' energies are our DFT code's too, as the chemical potentials are. The structures, the spins, the orbitals that decide which states count and the relaxation that follows a capture are VASP's. So are r²SCAN's own gap and band edges above, and the energy by which the perfect crystal traps a carrier, which therefore compares only roughly with the energies here. Any other structure's energy is VASP's, plus the two codes' difference at the nearest of those charges.", "At a charge of +1, with one unpaired electron and 82% of the atoms' spin on one V, its nearest V (at first 1.69 Å away) moves about 0.2 Å outwards. At a charge of 0, its nearest V (at first 1.69 Å away) moves about 0.2 Å outwards.", "Where a closed shell's last filled and first empty orbitals lay close in energy and were at least partly localised, our DFT code relaxed it in r²SCAN both without spin and as a triplet. For the charge of +2, where they lay 0.21 eV apart, the triplet puts a hole into the valence band, and so isn't counted as a state of the defect; its total energy is 0.01 eV lower than the closed shell's. With the true, wider gap the defect might hold such a triplet, so the spin at +2 is unsure in r²SCAN. No state with opposed spins and no net moment was sought.", "At a charge of 0 the defect can capture a hole from the valence-band top, which frees 2.36 eV. The atoms then move, by 3.2 amu^½ Å in mass-weighted distance, and give 0.62 eV to phonons, so the emission peaks at 1.74 eV. Of that relaxation, 0.35 eV is the correction for the cell's size, mostly for the ions' polarisation beyond it. The motion and its forces are only those within the cell. By the forces that set off that motion, the phonons' mean energy is 40 meV. That makes the band 0.37 eV wide at half its height in the cold, and 0.46 eV at 300 K. The classical barrier to capture and the Huang–Rhys factor are too sensitive to the small forces that were left on the initial structure to be given. Any error in HSE06's gap passes into these energies. Stiff modes rule the phonons' mean energy, so a Huang–Rhys factor made from it would be a lower bound. The hole is taken from its band's edge, though by this method it first traps itself in this crystal, by 0.51 eV, which would lower the zero-phonon line by as much. In our tests in GaN, this method's emission peaks were 0.15 to 0.9 eV too low.", "O₂ is taken as no richer than at 1000 K and 1 bar, and all else is at 0 K. With the Fermi level less than 1.25 eV above the valence-band top its energy is below zero, so it would form until it had pushed the Fermi level back."]}, "run_times": {"this_property": ["Our DFT code, r²SCAN single point (16 atoms, 36 k-points): 10 s on 4 vCPUs (Intel Xeon).", "Our DFT code, HSE06 single point with band energies (16 atoms, 18 k-points, bands at 3 k-points): 74 s on 16 vCPUs (AMD EPYC).", "Our DFT code, r²SCAN single point with band energies (16 atoms, 75 k-points, bands at 4 k-points): 15 s on 4 vCPUs (Intel Xeon).", "Our DFT code, r²SCAN DFPT Γ-point phonons, permittivity and Born charges with their ground state (16 atoms, 36 k-points, further k-points of its own for the field's response): 24 s on 16 vCPUs (AMD EPYC).", "pydefect, finite-size charge corrections, 14 runs: 2 to 4 s each on 4 vCPUs (AMD EPYC), summing to 43 s.", "Our DFT code, r²SCAN relaxation of a supercell's atoms, to compare its spins, 2 runs (63 atoms, 1 k-point): 2.0 min (3 steps) and 6.2 min (spin-polarised, 6 steps) on 4 vCPUs (Intel Xeon).", "Our DFT code, r²SCAN single point, 4 runs (1 k-point): from 22 s (64 atoms) to 55 s (63 atoms, spin-polarised, charged cell) on 4 vCPUs (Intel Xeon), summing to 3.0 min.", "Its runs, timed or not, include those on the perfect crystal, and any on an element, but not those behind its hull of competing phases."]}}